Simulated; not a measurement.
{"formula": "PdAu3Ga2", "space_group": "C2/m", "property": "relaxed structure and formation energy", "method": {"name": "r²SCAN", "program": "dft", "known_error": "On alloys and other crystals with few anions or none in our tests, it missed measured formation enthalpies by 0.05 eV per atom and volumes by 1.5% on average. Its competing phases and elements may have used any of our builds. Put on one zero, their energies agreed within 0.13 meV per atom in nine of ten, but about one magnetic run in fifty ended in another state."}, "notes": ["The values with spin–orbit coupling rest on a further run, with no atom moved. All the others leave it out.", "The hull is built from a list of measured and predicted phases of these elements, in the same method. Most of those were relaxed by a learned potential and then loosely by DFT, which in a few left the potential's cell as it was.", "In our tests the cohesive energies of 22 transition metals missed by 0.4 eV per atom on average, and a compound carries its elements' errors in proportion.", "The states at the Fermi level are averaged over about 0.1 eV.", "A label such as Au1 counts that element's sites, in the structure's order.", "The formation energy is relative to fcc Pd (ferromagnetic in r²SCAN, unlike the real metal; the moments lower that metal by about 10 meV per Pd atom), fcc Au and α-Ga.", "Our list of phases has no other structure of this formula, so none was compared."], "values": {"formation_energy_eV_per_atom": -0.227, "energy_above_hull_meV_per_atom": 72, "cohesive_energy_eV_per_atom": 3.57, "band_gap_eV": 0.0, "states_at_fermi_level_per_eV_per_atom": 0.26, "unenhanced_sommerfeld_coefficient_mJ_per_K2_per_mol_of_atoms": 0.62, "density_g_per_cm3": 13.89, "volume_Å3_per_atom": 16.68, "magnetic_order": "none", "formation_energy_with_spin_orbit_eV_per_atom": -0.228, "band_gap_with_spin_orbit_eV": 0.0, "states_at_fermi_level_with_spin_orbit_per_eV_per_atom": 0.27, "dimensions_of_bonding": 3, "is_polar": false, "nearest_neighbours_Å": {"Au–Ga": 2.55, "Pd–Ga": 2.55}, "neighbours": {"Pd": "7 Ga at 2.55 to 2.93 Å, 3 Au (1 at 3.02 and 2 at 3.07 Å) and 1 Pd at 3.05 Å", "Au1": "3 Ga (2 at 2.58 and 1 at 2.73 Å) and 7 Au at 2.91 to 3.18 Å", "Au2": "2 Ga at 2.55 and 2.85 Å, 8 Au at 2.85 to 3.18 Å and 2 Pd at 3.07 Å [cuboctahedron]", "Au3": "2 Ga at 2.70 Å, 8 Au at 2.85 to 3.08 Å and 1 Pd at 3.02 Å", "Ga1": "3 Pd (2 at 2.61 and 1 at 2.63 Å), 4 Au (2 at 2.70, 1 at 2.73 and 1 at 2.85 Å) and 3 Ga (2 at 2.89 and 1 at 3.21 Å)", "Ga2": "4 Pd (2 at 2.55 and 2 at 2.93 Å), 3 Au (1 at 2.55 and 2 at 2.58 Å) and 2 Ga at 2.61 and 3.21 Å"}, "lowest_mixture_of_other_formulas": [{"formula": "PdAuGa", "space_group": "P-62m", "share_of_atoms": 0.5, "formation_energy_eV_per_atom": -0.442, "structure_is_from": "Alexandria"}, {"formula": "Au3Ga2", "space_group": "Pnma", "share_of_atoms": 0.417, "formation_energy_eV_per_atom": -0.187, "structure_is_from": "Alexandria"}, {"formula": "Au", "share_of_atoms": 0.083}], "energy_above_that_mixture_meV_per_atom": 72}, "structure": {"cell": {"a": 13.307, "b": 3.758, "c": 9.36, "beta": 121.23}, "sites": [["Pd", "4i", 0.1316, 0, 0.067], ["Au", "4i", 0.0253, 0, 0.3421], ["Au", "4i", 0.2934, 0, 0.6351], ["Au", "4i", 0.3728, 0, 0.3787], ["Ga", "4i", 0.2131, 0, 0.8643], ["Ga", "4i", 0.4906, 0, 0.1319]], "relaxed_in": "r²SCAN", "before_relaxation": {"source": "a calculated one from the Alexandria database", "space_group": "C2/m", "cell": {"a": 13.1, "b": 4.001, "c": 9.064, "beta": 120.41}, "sites": [["Pd", "4i", 0.1306, 0, 0.0732], ["Au", "4i", 0.0294, 0, 0.3443], ["Au", "4i", 0.2934, 0, 0.6343], ["Au", "4i", 0.3742, 0, 0.3731], ["Ga", "4i", 0.2185, 0, 0.8682], ["Ga", "4i", 0.4784, 0, 0.1292]]}}, "notes_on_the_results": {"notes": ["DFT reaches this structure both by itself and after a learned potential has taken the relaxation's first steps. No distortion of lower symmetry was looked for, except any that an order of spins or orbitals brings, so the crystal may be unstable against one.", "No lower state came from starting with parallel or opposed spins.", "Its electrons could fill whole bands, but these overlap the next by at least 1.87 eV."]}, "run_times": {"relaxation_and_ground_state": ["The learned potential PET-MAD, first guess at the structure, which DFT may not use (12 atoms): 15 s on 4 vCPUs (AMD EPYC).", "r²SCAN single point, 4 runs (12 atoms): from 13 s (192 k-points, light settings) to 24 s (54 k-points, spin-polarised) on 4 vCPUs (AMD EPYC), summing to 77 s.", "r²SCAN single point, 9 runs: from 9 s (12 atoms, 200 k-points, spin-polarised, light settings) to 54 s (24 atoms, 96 k-points, spin-polarised, light settings) on 16 vCPUs, summing to 3.7 min.", "r²SCAN relaxation, 4 runs (12 atoms): from 9 s (80 k-points, 6 steps) to 18 s (432 k-points, 5 steps) on 16 vCPUs, summing to 60 s.", "r²SCAN single point with band energies (12 atoms, 240 k-points, bands at 283 k-points): 43 s on 16 vCPUs (Intel Xeon).", "r²SCAN single point with density of states (12 atoms, 108 k-points, 864-point k-mesh for the density of states): 12 s on 16 vCPUs (AMD EPYC).", "r²SCAN+SOC single point with density of states (12 atoms, 108 k-points, 864-point k-mesh for the density of states): 46 s on 16 vCPUs (AMD EPYC).", "Together these used 1.8 vCPU-hours."]}}